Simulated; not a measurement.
{"material": "amorphous SiO₂/largely crystalline HfO₂ with an oxide layer of 75% Pr and 25% Zr", "family": "dipole layers between amorphous silica and largely crystalline hafnia", "design": {"dopant": "Zr", "codopant": "Pr", "share": 75}, "added_cations_1e14_per_cm2": {"Pr": 5.44, "Zr": 1.81}, "method": "Learned potentials made this structure. NEP89 quenched the two films, and PET-MAD relaxed them, and then, with every mass set to 25 u, melted the middle of the stack at 5000 K, held it at 3200 K for 4.5 ps, cooled it to 1400 K in 9 ps and then to 100 K, and relaxed it. r²SCAN in our DFT code at 500 eV (PAW, Γ point, dipole correction) then relaxed it for up to 12 steps, towards 0.12 eV/Å. Atoms tagged 0 stayed where the potentials put them, and those tagged 2 moved as one body. The undoped stacks' and crystalline oxides' values were calculated beforehand in our DFT code, with the same PAW files. A threshold shift is the vacuum step of a blank, which is the same stack with a layer of HfO₂, less this stack's. The learned potential is poor for open 4f shells, so it melted La in place of Pr, and only the DFT relaxation tells the two apart. There Pr is trivalent, with its 4f electrons held in the core, so their levels are left out of the gap.", "check_against_measurements": "This method missed its check: for six elements, differences between mean shifts were 0.32 V off, where 0.25 was allowed and predicting no change gives 0.44. That supports a large change's direction, and not its size. The other quantities are unchecked. No measured shift was compared for Pr. No measured shift was compared for Zr.", "limits": "There is no silicon channel, gate metal or fixed charge, and the layer was put at the interface by hand. The potentials have no explicit long-range electrostatics. PET-MAD's energies favour large dipoles more than r²SCAN's do, so it probably exaggerates differences between layers. The slab's free faces can set its gap. The melt's height is fixed by an assumed volume for each oxide, which the added thickness mostly repeats.", "note": "This is one small glass. Its step scatters from glass to glass by 0.6 to 1.2 V, depending on the layer, so only the mean of many is a prediction. A state's shares are as our DFT code divides it among the atoms, and another division would give other shares.", "caution": "Some of these results are doubtful; see the notes after them.", "zero_of_the_shifts": "The blank only adds HfO₂ to HfO₂, which should shift nothing, yet its vacuum step lies 0.26 ± 0.05 V from that of the stack with no layer, for an unknown cause. So the zero of these shifts is unsure by about that much, and those from the blank were mostly more negative than the measured ones.", "threshold_shift_of_all_cells_V": {"mean": -0.411, "standard_error": 0.062, "cells": 128, "mean_from_the_stack_with_no_layer": -0.146}, "r2SCAN": {"vacuum_step_hafnia_less_silica_eV": -1.513, "slab_gap_eV": 3.945, "highest_filled_state_shares": {"O": 0.94, "Si": 0.04, "Hf": 0.0, "Pr": 0.01, "Zr": 0.0}, "lowest_empty_state_shares": {"O": 0.39, "Si": 0.0, "Hf": 0.61, "Pr": 0.0, "Zr": 0.0}, "threshold_shift_V": 0.124, "largest_force_left_eV_per_angstrom": 0.096, "dopants": {"Pr": {"effective_coordination_number": 5.61, "oxygen_bond_angstrom": 2.405, "share_of_its_oxygens_on_Si": 0.54, "share_of_its_oxygens_on_Hf": 0.39}, "Zr": {"effective_coordination_number": 5.3, "oxygen_bond_angstrom": 2.091, "share_of_its_oxygens_on_Si": 0.45, "share_of_its_oxygens_on_Hf": 0.45}}, "Si_O_Si_bridges": 40, "oxygens_on_one_Si": 16, "O_O_bonds": 0}, "structure_from_the_learned_potentials": {"cell_angstrom": [10.5, 10.5, 29.0], "elements": "O O O Si O O Si Si O O O O O O Si O O Si Si O O O Si O O Si Si Si Si O O O Si Si O O O O O O O O O Si O Si O O O O O O Si Si Si O Si O Si O Si O O Si O Si Si O O O O O O O Hf O O O Hf O O O Hf O O O O Hf Hf Hf O Hf Hf Hf O Hf Hf O Hf O Hf Hf O O O Hf Hf O O O O O Hf O O O Hf O O O Hf Hf O Hf O Hf Hf O O O O O O O O O Hf O O O O O O O O O O Pr O O Pr O O Zr Pr O O Zr O O O Pr Pr O Pr", "tags": "001010111011001110000110000011110101011110001100110011000111111100001100212122211211121222112121112111212212211112122212222121111112221122221212111111111111111111111", "positions_angstrom": [[1.993, 1.491, 8.618], [4.124, 2.274, 7.221], [10.036, 4.95, 11.288], [9.264, 4.665, 5.696], [10.309, 10.259, 11.552], [5.684, 2.677, 5.189], [4.809, 10.162, 9.273], [3.753, 4.402, 10.778], [8.043, 0.969, 9.996], [8.797, 4.752, 7.251], [7.182, 8.216, 12.054], [0.96, 5.65, 9.223], [2.145, 7.383, 7.681], [10.11, 0.345, 8.373], [6.466, 5.458, 10.277], [1.86, 1.12, 19.813], [3.427, 3.67, 9.397], [0.971, 0.713, 7.61], [4.201, 2.12, 5.615], [4.209, 0.537, 5.253], [8.827, 8.846, 5.706], [4.224, 3.204, 11.773], [8.647, 10.417, 8.993], [0.707, 1.694, 6.327], [6.186, 9.282, 5.685], [2.077, 8.446, 6.448], [9.853, 7.606, 6.016], [4.667, 9.713, 6.073], [4.518, 1.625, 11.467], [4.426, 9.144, 12.685], [7.269, 5.025, 11.571], [6.607, 4.542, 8.934], [0.854, 7.152, 8.645], [9.6, 3.347, 10.825], [7.365, 2.613, 7.32], [4.862, 5.529, 10.631], [4.688, 10.034, 7.662], [3.564, 9.445, 10.05], [10.331, 7.679, 12.328], [0.751, 8.212, 9.854], [1.952, 8.922, 12.023], [10.065, 7.369, 7.642], [2.804, 2.816, 5.042], [7.881, 3.848, 8.238], [4.833, 1.198, 9.909], [0.936, 4.686, 14.936], [1.689, 9.894, 7.053], [1.978, 3.761, 7.319], [0.745, 3.149, 10.462], [6.902, 6.924, 9.731], [3.549, 8.567, 5.773], [7.71, 10.076, 7.709], [3.329, 9.652, 11.646], [1.004, 4.776, 10.56], [2.926, 2.761, 8.188], [8.186, 3.61, 5.023], [1.425, 3.113, 5.933], [6.072, 9.41, 9.925], [2.622, 0.863, 15.743], [5.644, 1.158, 12.502], [7.179, 8.339, 10.404], [2.493, 5.123, 14.723], [3.919, 10.309, 15.889], [0.416, 8.795, 11.343], [9.304, 6.249, 5.28], [7.235, 2.443, 5.698], [7.643, 9.903, 6.099], [7.726, 0.898, 5.407], [8.864, 3.422, 9.428], [2.38, 5.085, 11.364], [0.268, 4.088, 5.363], [0.856, 7.983, 5.464], [8.336, 4.84, 23.924], [6.909, 4.616, 19.736], [1.792, 3.087, 23.548], [9.705, 1.558, 20.263], [8.334, 1.341, 23.92], [0.321, 10.088, 22.163], [9.707, 8.338, 22.45], [4.508, 3.166, 18.306], [9.748, 0.224, 17.45], [0.319, 3.09, 22.161], [8.308, 0.027, 15.947], [3.958, 6.669, 18.149], [6.561, 1.006, 16.571], [3.044, 10.095, 21.965], [4.106, 8.314, 20.433], [1.793, 10.088, 23.55], [1.793, 6.587, 23.544], [7.044, 6.588, 23.552], [0.113, 6.048, 14.511], [3.06, 2.953, 19.843], [4.459, 8.34, 22.447], [3.216, 10.118, 19.914], [3.087, 8.34, 23.917], [3.807, 8.565, 17.099], [8.274, 2.989, 19.881], [6.594, 6.976, 18.672], [7.04, 3.088, 23.549], [4.565, 10.078, 18.391], [7.188, 6.997, 16.647], [0.011, 4.832, 18.28], [0.644, 1.339, 23.977], [9.375, 3.078, 18.171], [3.087, 4.838, 23.915], [9.707, 1.338, 22.449], [0.327, 1.597, 18.508], [5.896, 8.342, 23.977], [5.569, 3.087, 22.159], [3.534, 2.083, 15.042], [5.518, 8.059, 16.125], [6.712, 9.977, 14.413], [5.505, 1.362, 18.253], [3.045, 6.59, 21.961], [6.165, 2.85, 14.566], [5.571, 6.59, 22.162], [4.454, 1.338, 22.449], [0.646, 4.841, 23.974], [8.999, 6.268, 17.865], [8.295, 10.089, 21.966], [7.042, 10.088, 23.549], [9.705, 4.839, 22.449], [8.337, 8.338, 23.922], [5.384, 5.183, 18.582], [0.646, 8.336, 23.975], [2.852, 6.823, 19.808], [8.208, 6.512, 19.84], [4.401, 6.771, 13.879], [9.423, 8.057, 20.061], [9.185, 0.613, 14.338], [6.981, 1.618, 19.379], [8.293, 6.588, 21.966], [0.321, 6.588, 22.155], [5.895, 4.838, 23.974], [4.359, 1.373, 20.27], [9.467, 4.866, 20.246], [4.458, 4.838, 22.445], [5.893, 1.338, 23.975], [3.04, 3.084, 21.962], [3.086, 1.34, 23.925], [1.118, 6.368, 18.976], [8.291, 3.092, 21.965], [2.227, 8.756, 18.801], [5.573, 10.089, 22.156], [1.368, 3.48, 19.014], [3.874, 4.926, 20.181], [3.134, 0.795, 11.861], [2.034, 7.399, 14.028], [7.172, 6.699, 14.601], [0.662, 4.485, 16.507], [0.009, 8.364, 17.886], [0.518, 3.458, 14.023], [9.14, 2.473, 12.042], [5.835, 8.122, 13.838], [4.761, 4.598, 14.741], [8.594, 8.976, 9.891], [1.608, 0.192, 14.708], [5.394, 1.13, 14.67], [6.042, 5.204, 16.722], [8.467, 8.582, 16.412], [1.938, 1.253, 17.153], [8.787, 6.122, 12.977], [0.744, 1.462, 13.078], [2.127, 8.092, 16.208], [7.987, 0.399, 12.214]]}, "structure_after_r2SCAN": {"cell_angstrom": [10.5, 10.5, 29.0], "elements": "O O O Si O O Si Si O O O O O O Si O O Si Si O O O Si O O Si Si Si Si O O O Si Si O O O O O O O O O Si O Si O O O O O O Si Si Si O Si O Si O Si O O Si O Si Si O O O O O O O Hf O O O Hf O O O Hf O O O O Hf Hf Hf O Hf Hf Hf O Hf Hf O Hf O Hf Hf O O O Hf Hf O O O O O Hf O O O Hf O O O Hf Hf O Hf O Hf Hf O O O O O O O O O Hf O O O O O O O O O O Pr O O Pr O O Zr Pr O O Zr O O O Pr Pr O Pr", "tags": "001010111011001110000110000011110101011110001100110011000111111100001100212122211211121222112121112111212212211112122212222121111112221122221212111111111111111111111", "positions_angstrom": [[1.993, 1.491, 8.618], [4.124, 2.274, 7.221], [10.073, 4.91, 11.288], [9.264, 4.665, 5.696], [10.385, 10.294, 11.438], [5.684, 2.677, 5.189], [4.851, 10.178, 9.259], [3.804, 4.423, 10.753], [8.027, 0.991, 9.965], [8.797, 4.752, 7.251], [7.268, 8.226, 12.004], [0.965, 5.657, 9.236], [2.145, 7.383, 7.681], [10.11, 0.345, 8.373], [6.493, 5.473, 10.266], [2.083, 1.102, 19.66], [3.441, 3.662, 9.398], [0.971, 0.713, 7.61], [4.201, 2.12, 5.615], [4.209, 0.537, 5.253], [8.827, 8.846, 5.706], [4.359, 3.247, 11.737], [8.649, 10.439, 8.98], [0.707, 1.694, 6.327], [6.186, 9.282, 5.685], [2.077, 8.446, 6.448], [9.853, 7.606, 6.016], [4.667, 9.713, 6.073], [4.645, 1.661, 11.433], [4.527, 9.184, 12.662], [7.281, 5.057, 11.574], [6.608, 4.529, 8.942], [0.854, 7.152, 8.645], [9.636, 3.314, 10.808], [7.365, 2.613, 7.32], [4.878, 5.584, 10.582], [4.688, 10.034, 7.662], [3.601, 9.488, 10.048], [10.422, 7.739, 12.305], [0.808, 8.231, 9.832], [2.029, 8.988, 12.02], [10.065, 7.369, 7.642], [2.804, 2.816, 5.042], [7.881, 3.848, 8.238], [4.91, 1.219, 9.874], [1.087, 4.647, 14.794], [1.689, 9.894, 7.053], [1.978, 3.761, 7.319], [0.782, 3.127, 10.432], [6.982, 6.913, 9.694], [3.549, 8.567, 5.773], [7.71, 10.076, 7.709], [3.42, 9.705, 11.645], [1.037, 4.752, 10.549], [2.926, 2.761, 8.188], [8.186, 3.61, 5.023], [1.425, 3.113, 5.933], [6.093, 9.378, 9.894], [2.855, 0.917, 15.614], [5.798, 1.185, 12.428], [7.225, 8.339, 10.358], [2.634, 5.106, 14.574], [4.135, 10.347, 15.802], [0.509, 8.834, 11.307], [9.304, 6.249, 5.28], [7.235, 2.443, 5.698], [7.643, 9.903, 6.099], [7.726, 0.898, 5.407], [8.881, 3.433, 9.422], [2.416, 5.067, 11.354], [0.268, 4.088, 5.363], [0.856, 7.983, 5.464], [8.527, 4.808, 23.777], [7.132, 4.573, 19.565], [1.983, 3.055, 23.401], [9.926, 1.539, 20.129], [8.525, 1.308, 23.772], [0.511, 10.056, 22.015], [9.898, 8.305, 22.302], [4.746, 3.127, 18.179], [9.986, 0.167, 17.331], [0.509, 3.057, 22.013], [8.525, -0.008, 15.839], [4.155, 6.65, 18.003], [6.806, 1.006, 16.483], [3.234, 10.063, 21.817], [4.303, 8.281, 20.291], [1.984, 10.056, 23.403], [1.984, 6.554, 23.396], [7.234, 6.555, 23.404], [0.243, 5.99, 14.36], [3.273, 2.921, 19.687], [4.65, 8.308, 22.299], [3.423, 10.087, 19.769], [3.278, 8.308, 23.769], [3.971, 8.568, 16.956], [8.491, 2.95, 19.733], [6.784, 6.936, 18.549], [7.23, 3.055, 23.401], [4.785, 10.029, 18.271], [7.37, 6.976, 16.526], [0.222, 4.808, 18.148], [0.835, 1.307, 23.829], [9.589, 3.044, 18.029], [3.278, 4.805, 23.767], [9.898, 1.306, 22.301], [0.543, 1.578, 18.36], [6.087, 8.309, 23.829], [5.76, 3.055, 22.011], [3.791, 2.15, 14.968], [5.711, 8.073, 16.033], [6.902, 9.988, 14.32], [5.727, 1.315, 18.152], [3.236, 6.557, 21.813], [6.404, 2.886, 14.476], [5.762, 6.557, 22.014], [4.645, 1.305, 22.301], [0.837, 4.808, 23.827], [9.195, 6.245, 17.724], [8.486, 10.056, 21.818], [7.233, 10.056, 23.401], [9.896, 4.806, 22.302], [8.528, 8.306, 23.775], [5.584, 5.154, 18.446], [0.837, 8.303, 23.828], [3.054, 6.797, 19.651], [8.41, 6.476, 19.696], [4.516, 6.797, 13.822], [9.617, 8.024, 19.914], [9.412, 0.539, 14.233], [7.198, 1.568, 19.281], [8.484, 6.556, 21.819], [0.512, 6.555, 22.007], [6.086, 4.806, 23.826], [4.568, 1.336, 20.132], [9.676, 4.836, 20.109], [4.649, 4.806, 22.297], [6.084, 1.305, 23.828], [3.231, 3.051, 21.814], [3.276, 1.307, 23.777], [1.318, 6.354, 18.83], [8.482, 3.059, 21.817], [2.423, 8.736, 18.658], [5.764, 10.057, 22.008], [1.586, 3.471, 18.877], [4.084, 4.902, 20.039], [3.25, 0.853, 11.852], [2.148, 7.358, 13.908], [7.299, 6.696, 14.501], [0.849, 4.472, 16.377], [0.188, 8.309, 17.748], [0.69, 3.395, 13.922], [9.216, 2.424, 12.026], [5.947, 8.142, 13.786], [4.902, 4.596, 14.643], [8.629, 8.998, 9.866], [1.876, 0.237, 14.562], [5.633, 1.185, 14.599], [6.193, 5.191, 16.575], [8.667, 8.545, 16.291], [2.154, 1.306, 17.016], [8.883, 6.178, 12.888], [0.856, 1.415, 12.955], [2.288, 8.097, 16.066], [8.102, 0.358, 12.173]]}, "notes_on_the_results": {"known_limit": "Where our DFT code holds a lanthanide's 4f shell in the core, it uses pslibrary's PAW files with an added f projector. That projector was set by agreement with VASP, so a repeat in VASP isn't wholly independent. "}, "run_times": ["melt and quench of 2 cells with the learned potential PET-MAD, 64 runs (165 atoms): 2,134 to 5,197 s each on 4 vCPUs (AMD EPYC, Intel Xeon).", "r²SCAN relaxation in our DFT code, 128 runs (165 atoms): 143 to 984 s each on 16 vCPUs (AMD EPYC, Intel Xeon).", "HSE06 single point in our DFT code, 4 runs (165 atoms): 661 to 1,002 s each on 16 vCPUs (AMD EPYC, Intel Xeon)."]}